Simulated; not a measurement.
{"formula": "Na3ScI4Br2", "space_group": "C2", "property": "electric field gradients and quadrupole couplings", "method": {"name": "r²SCAN+rVV10", "program": "dft", "known_error": "In our tests on 74 crystals, 83 quadrupole couplings of various elements lay typically 10% from the measured ones, and within 25% four times in five, though small ones can be far off."}, "notes": ["The gradients are for atoms at rest. Vzz is the tensor's principal value of largest size. A coupling is the size of eQVzz/h, for the isotope's tabulated quadrupole moment Q (Stone, IAEA, INDC(NDS)-0833, 2021). A site's number counts its element's sites in the structure's order.", "Spin–orbit coupling is left out, which can move the gradients at and beside I. In our tests it moved some heavy elements' by next to nothing, and Bi's in Bi₂Se₃ by over half.", "The remaining notes are on the crystal's structure and ground state.", "The gap of a halide in r²SCAN+rVV10 is typically 25 to 35% too narrow, by our tests.", "With spin–orbit coupling a gap in r²SCAN+rVV10 is usually too narrow, so it needn't be nearer the real one than the gap without."], "values": {"sites": {"Na1": {"Vzz_1e21_V_per_m2": 0.093, "asymmetry": 0.6, "isotope": "23Na", "quadrupole_coupling_size_MHz": 0.234, "highest_NQR_line_MHz": 0.124}, "Na2": {"Vzz_1e21_V_per_m2": 0.185, "asymmetry": 0.31, "isotope": "23Na", "quadrupole_coupling_size_MHz": 0.466, "highest_NQR_line_MHz": 0.237}, "Na3": {"Vzz_1e21_V_per_m2": -0.39, "asymmetry": 0.1, "isotope": "23Na", "quadrupole_coupling_size_MHz": 0.98, "highest_NQR_line_MHz": 0.491}, "Sc": {"Vzz_1e21_V_per_m2": -0.89, "asymmetry": 0.31, "isotope": "45Sc", "quadrupole_coupling_size_MHz": 4.71, "highest_NQR_line_MHz": 1.0}, "I1": {"Vzz_1e21_V_per_m2": 15.0, "asymmetry": 0.57, "isotope": "127I", "quadrupole_coupling_size_MHz": 250, "highest_NQR_line_MHz": 71.1}, "I2": {"Vzz_1e21_V_per_m2": 20.8, "asymmetry": 0.04, "isotope": "127I", "quadrupole_coupling_size_MHz": 346, "highest_NQR_line_MHz": 104}, "Br": {"Vzz_1e21_V_per_m2": 9.62, "asymmetry": 0.6, "Vzz_axis": "towards a neighbouring Sc", "isotope": "79Br", "quadrupole_coupling_size_MHz": 71.8, "highest_NQR_line_MHz": 38.0}}}, "structure": {"cell": {"a": 7.508, "b": 12.872, "c": 7.524, "beta": 111.63}, "sites": [["Na", "2a", 0, 0, 0], ["Na", "2a", 0, 0.3192, 0], ["Na", "2b", 0, 0.8087, 0.5], ["Sc", "2a", 0, 0.6573, 0], ["I", "4c", 0.245, 0.8149, 0.2495], ["I", "4c", 0.2421, 0.5019, 0.2529], ["Br", "4c", 0.2209, 0.6598, 0.7909]], "relaxed_in": "r²SCAN+rVV10", "starting_structure": "a calculated one, made by putting other elements into a structure from the Materials Project or the Crystallography Open Database and relaxing it with the learned potential PET-OMat"}, "ground_state": {"method": "r²SCAN+rVV10", "program": "dft", "energy_above_hull_meV_per_atom": 25, "magnetic_order": "none"}, "notes_on_the_results": {"notes": ["By Löwdin's projections, Br's p orbital along the axis of Vzz holds 1.79 electrons, and the two across it 1.90 each on average. These counts move charge from anions to cations, so they compare only between sites with like neighbours, and to about 0.03 electron. In our tests an imbalance of under 0.2 electron followed the gradient poorly."]}, "run_times": {"this_property": ["r²SCAN+rVV10 single point with electric field gradients (10 atoms, 5×5×5 k-mesh): 20 s on 16 vCPUs (Intel Xeon).", "r²SCAN+rVV10 single point (10 atoms, 5×5×5 k-mesh): 24 s on 16 vCPUs (Intel Xeon).", "Together these used 12 vCPU-minutes."]}}